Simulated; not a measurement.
{"formula": "La3Al4Sn2", "space_group": "C2/m", "property": "Mössbauer parameters", "of": {"nucleus": "119Sn"}, "method": {"name": "r²SCAN", "program": "dft", "known_error": "In our tests its isomer shifts missed 27 measured ones by 0.12 mm/s on average, and its splittings were typically a quarter off, and too large for tin(II)."}, "notes": ["The parameters are for atoms at rest. Velocities are for the γ ray of 23.87 keV. The splitting has the sign of eQVzz, for the excited level's tabulated quadrupole moment Q of −132 mb (Stone, IAEA, INDC(NDS)-0833, 2021).", "The isomer shift is against CaSnO₃ or SnO₂, from the density at the nucleus by a straight line that is fitted to the measured shifts of 27 sites. How well it ranks similar crystals hasn't been tested.", "Spin–orbit coupling is left out, which can move the gradients at and beside Sn. In our tests it moved some heavy elements' by next to nothing, and Bi's in Bi₂Se₃ by over half."], "structure": {"cell": {"a": 11.936, "b": 4.511, "c": 9.021, "beta": 101.36}, "sites": [["La", "2a", 0, 0, 0], ["La", "4i", 0.335, 0, 0.3305], ["Al", "4i", 0.0445, 0, 0.3855], ["Al", "4i", 0.2699, 0, 0.9472], ["Sn", "4i", 0.3837, 0, 0.72]], "relaxed_in": "r²SCAN", "starting_structure": "a calculated one from the Alexandria database"}, "values": {"sites": {"Sn": {"isomer_shift_mm_per_s": 1.68, "quadrupole_splitting_mm_per_s": 0.53, "Vzz_1e21_V_per_m2": -6.43, "asymmetry": 0.04, "Vzz_axis": "at 86° to its shortest bond (to Al)"}}}, "ground_state": {"method": "r²SCAN", "program": "dft", "energy_above_hull_meV_per_atom": 0, "magnetic_order": "none"}, "notes_on_the_results": {"notes": ["By Löwdin's projections, Sn's valence shell holds 1.19 s and 2.96 p electrons, of which the p orbital along the axis of Vzz holds 1.10 electrons, and the two across it 0.93 each on average. These counts move charge from anions to cations, so they compare only between sites with like neighbours, and to about 0.03 electron. In our tests an imbalance of under 0.2 electron followed the gradient poorly. In a few test crystals an s electron was worth about +3.6 mm/s of shift, and a p electron −0.4."]}, "run_times": {"this_property": ["r²SCAN single point with electric field gradients, 2 runs (9 atoms): 17 s (784 k-points) and 26 s (1,728 k-points) on 16 vCPUs (AMD EPYC).", "r²SCAN single point (9 atoms, 432 k-points): 15 s on 16 vCPUs (AMD EPYC).", "Together these used 15 vCPU-minutes."]}}